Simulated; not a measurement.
{"formula": "SnWO4", "space_group": "Pnna", "property": "core-level shift in X-ray photoemission", "of": {"line": "W 4f", "reference": "tungsten, in space group 229"}, "method": {"name": "r²SCAN without spin–orbit coupling, with a core electron taken out of one atom in a supercell of 96 atoms, and the valence electrons relaxed (ΔSCF). Our own script subtracts the reference crystal's result", "program": "VASP 6.6.1, with our DFT code and pydefect 0.10.1 for a charged supercell's images", "known_error": "In our tests on 16 lines of oxides with a gap, 11 shifts were 0.4 to 1.5 eV above the measured ones, by 1.1 on average, and the others, which were Ti's and those of the narrow-gap Bi₂O₂Se, were up to 0.8 below them."}, "notes": ["The hole leaves the supercell charged. The screening part includes a correction of +0.29 eV for its periodic images, with the electrons' permittivity of 5.9 to 7.2 that our DFT code gives in r²SCAN.", "Counted from the valence band's top, as the known error's measurements of such crystals are too, a shift tells as much of that top as of the atom's charge. Counted from the Fermi level, as most spectra are, the line would lie higher by up to that top's real distance from the conduction band. The top is r²SCAN's, whose error differs between kinds of state, so a small shift between two crystals with unlike tops may be the functional's.", "A positive shift is a higher binding energy than the reference's. The initial-state part is from the level's depth in the ground state, and the screening part is positive where the hole is screened less well than in the reference. Satellites, vibrations and surfaces are left out.", "The level's depth is from the crystal's own cell, and the screening part from two runs of the supercell with the same settings, with the hole and without. There the hole's atom is a species of its own, and the others may have softer PAW files.", "The reference was calculated at its measured structure.", "The remaining notes are on the crystal's structure and ground state.", "The gap in r²SCAN is typically 20 to 30% too narrow, by our tests."], "values": {"binding_energy_from_the_valence_band_top_eV": 33.89, "binding_energy_shift_eV": 2.49, "initial_state_part_eV": 1.52, "screening_part_eV": 0.97, "counted_from": "the valence band's top", "reference_counted_from": "the Fermi level"}, "structure": {"cell": {"a": 5.629, "b": 11.713, "c": 5.018}, "sites": [["Sn", "4c", 0.25, 0, 0.2132], ["W", "4d", 0.6616, 0.25, 0.25], ["O", "8e", 0.0965, 0.1049, 0.8988], ["O", "8e", 0.1311, 0.7036, 0.999]], "relaxed_in": "r²SCAN", "starting_structure": "a measured one from the Crystallography Open Database"}, "ground_state": {"method": "r²SCAN", "program": "our DFT code", "energy_above_hull_meV_per_atom": 2, "magnetic_order": "none"}, "run_times": {"this_property": ["Our DFT code, r²SCAN DFPT permittivity and Born charges with their ground state (24 atoms, 60 k-points, further k-points of its own for the field's response): 4.4 min on 16 vCPUs (AMD EPYC).", "pydefect, image-charge correction: 2 s on 4 vCPUs (AMD EPYC).", "Its runs, timed or not, include those on its reference."]}}